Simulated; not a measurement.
{"formula": "Na2W2O7", "space_group": "Cmce", "property": "the electronic and static permittivities, Born charges and optical vibrations at Γ", "method": {"name": "the dielectric response, starting from the crystal as relaxed in BLYP", "program": "our DFT code", "run_in": "BLYP", "as_run": ["Our DFT code calculated the response to a field and the vibrations at Γ by perturbation theory in BLYP, for the relaxed crystal."], "by_quantity": ["birefringence: BLYP, of the electrons alone, at long wavelengths; in size", "refractive index: BLYP, of the electrons alone, at long wavelengths"], "in_general": "Perturbation theory gives the electronic permittivity and, except in most magnets, the Born charges. Where it can't take the ground state's functional, another stands in. Harmonic vibrations give the ions' part. Against measurements, r²SCAN's electronic permittivity was typically 5% off (HSE06's 2%), at worst 31% high or 66% low, and the top frequency 3%. Across 120 crystals, r²SCAN's static permittivity was typically 4% off below 20, and 21% above. Our DFT code gives the electrons' response and force constants. A repeat uses VASP. Our own scripts take slopes where runs give only forces or Berry phases, impose symmetry and sum rules, find the modes, and apply Gonze and Lee's formulas."}, "notes": ["Our DFT code calculated the response to a field and the vibrations at Γ by perturbation theory in BLYP, for the relaxed crystal."], "values": {"electronic_permittivity": 3.13, "static_permittivity": 9.7, "refractive_index": 1.769, "birefringence": 0.229, "lowest_optical_vibration_at_Γ_in_cm⁻¹": 34, "highest_vibration_at_Γ_without_the_longitudinal_shift_in_cm⁻¹": 929, "highest_vibration_at_Γ_with_the_longitudinal_shift_in_cm⁻¹": 929}, "structure": {"cell": {"a": 7.328, "b": 12.221, "c": 15.268}, "sites": [["Na", "8d", 0.2485, 0, 0], ["Na", "8f", 0, 0.1696, 0.3494], ["W", "8e", 0.25, 0.4135, 0.25], ["W", "8f", 0, 0.247, 0.586], ["O", "8f", 0, 0.1241, 0.0326], ["O", "8f", 0, 0.1242, 0.7793], ["O", "8f", 0, 0.1416, 0.5039], ["O", "16g", 0.2043, 0.0043, 0.337], ["O", "16g", 0.2019, 0.2321, 0.6548]], "relaxed_in": "BLYP", "starting_structure": "a measured one from the Crystallography Open Database"}, "notes_on_the_results": {"notes": ["Electronic permittivity ε∞, with the ions held: 3.58 along a, 2.77 along b and 3.03 along c, with a mean of 3.13. Well below the gap and above the vibrations, the mean gives a refractive index of 1.769, and the birefringence is 0.229.", "Born charges in e, as means over directions, with their range over an element's sites: Na +1.27 to +1.30, W +3.39 to +5.58, O −2.62 to −1.38.", "Static permittivity, with the ions free and the cell held: 13.7 along a, 6.81 along b and 8.66 along c, with a mean of 9.73. Of the 6.60 that the ions add to the mean, 1.08 comes from the vibration at 140 cm⁻¹ (kinetic energy 64% Na, 18% O and 18% W), 0.99 from that at 249 cm⁻¹ (89% O and 11% W) and 0.84 from that at 134 cm⁻¹ (48% Na, 36% O and 16% W). The lowest vibration that adds 0.1 or more is at 73 cm⁻¹ (71% W and 23% O), and adds 0.24. The polar vibrations' mean frequency, weighted by what each adds and taken over inverse squares, is 153 cm⁻¹.", "Optical vibrations at Γ, without the longitudinal shift, run from 34 to 929 cm⁻¹, and number 129. The lowest one's kinetic energy is 76% W and 20% O, and the highest one's 97% O. With the field that a long polar wave brings, the polar vibrations reach 928 cm⁻¹ at most, so the highest frequency is still the 929 of one that isn't polar."]}, "run_times": {"this_calculation": ["Our DFT code, BLYP DFPT Γ-point phonons, permittivity and Born charges with their ground state (44 atoms, 16 k-points, further k-points of its own for the field's response): 2.3 min on 16 vCPUs (AMD EPYC)."]}}